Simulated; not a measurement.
{"formula": "K3SmAs2S8", "space_group": "C2/c", "property": "relaxed structure and ground state", "method": {"name": "BEEF-vdW", "program": "VASP 6.6.1", "in_general": "The crystal is relaxed with density functional theory in VASP, a plane-wave PAW code, using BEEF-vdW, a nonlocal van der Waals functional that was trained on molecules, solids and surfaces, with spin. DFT starts from a learned potential's guess (PET-MAD or PET-OMat) where that lies near the starting structure, and from the starting structure too where the guess goes far. A few collinear magnetic orders are tried wherever a moment survives, and the relaxation keeps the starting symmetry unless such an order lowers it. All this is at 0 K, for perfectly ordered crystals, without zero-point energy, spin–orbit coupling or a Hubbard U. VASP gives the energies, forces and stresses, and our own optimiser moves the atoms and the cell, with the stress corrected for the finite cutoff.", "caveats": ["Sm's empty 4f level may really lie below the conduction band, and narrow the gap.", "Holding 4f in the core can leave false steps in formation energy against La and Lu, which keep it in the valence. We haven't measured them in BEEF-vdW. A frozen 4f shell overstates the lanthanides' contraction. In our r²SCAN tests against measured cells, insulators' volumes were typically 2% too large with Pr or Nd and 1 to 2% too small with Dy to Tm, against 0.5% too large with Y, La or Lu.", "Our PAW files hold the 4f electrons of Sm in the core, as those of a trivalent ion, so its 4f moments and levels are left out unless a method treats that shell by name."]}, "notes": ["Sm is calculated as trivalent, with its 4f electrons held in the core, so their moment and levels are left out."], "structure": {"cell": {"a": 10.628, "b": 19.273, "c": 9.022, "beta": 117.13}, "sites": [["K", "4a", 0, 0, 0], ["K", "4e", 0, 0.2398, 0.25], ["K", "4e", 0, 0.4955, 0.25], ["Sm", "4e", 0, 0.7434, 0.25], ["As", "8f", 0.2201, 0.3761, 0.1025], ["S", "8f", 0.0088, 0.3557, 0.52], ["S", "8f", 0.1814, 0.1769, 0.655], ["S", "8f", 0.2004, 0.1728, 0.0588], ["S", "8f", 0.2455, 0.0135, 0.873]], "relaxed_in": "BEEF-vdW", "starting_structure": "a measured one from the Crystallography Open Database", "before_relaxation": {"space_group": "C2/c", "cell": {"a": 10.374, "b": 18.823, "c": 8.848, "beta": 117.01}, "sites": [["K", "4a", 0, 0, 0], ["K", "4e", 0, 0.2362, 0.25], ["K", "4e", 0, 0.495, 0.25], ["Sm", "4e", 0, 0.743, 0.25], ["As", "8f", 0.218, 0.3769, 0.104], ["S", "8f", 0.0129, 0.3562, 0.5177], ["S", "8f", 0.1835, 0.1768, 0.6524], ["S", "8f", 0.2008, 0.1718, 0.0593], ["S", "8f", 0.2461, 0.0115, 0.8716]]}}, "values": {"volume_Å3_per_atom": 29.37, "density_g_per_cm3": 2.72, "formation_energy_eV_per_atom": -0.96, "band_gap_eV": 1.71, "least_direct_gap_eV": 1.87, "magnetic_order_without_4f_moments": "none"}, "measured": ["Measured at 220 K: a = 10.374 Å, b = 18.823 Å, c = 8.848 Å and β = 117.01° (Wu et al., Inorganic Chemistry, 2006; COD 4332844). The relaxed volume is 6.8% larger. In the measured cell, the relaxed fractional coordinates put every atom within 0.07 Å of its measured place."], "notes_on_the_results": {"notes": ["Relaxed K₃SmAs₂S₈: space group C2/c, 28 atoms in the primitive cell, 29.37 Å³ per atom, 2.72 g/cm³", "Neighbours: K1 has 8 S (4 at 3.19 to 3.30 and 4 at 3.85 to 3.86 Å). K2 and K3 have 8 S at 3.26 to 3.60 Å. Sm has 8 S at 2.85 to 3.16 Å. As has 4 S (1 at 2.15 and 3 at 2.20 Å) [AsS₄ tetrahedron, angles 105 to 113°]. S1 and S2 have 1 As at 2.20 Å, 1 Sm at 2.85 to 2.88 Å and 3 K at 3.28 to 3.85 Å. S3 has 1 As at 2.20 Å, 2 Sm at 3.08 and 3.16 Å and 2 K at 3.54 and 3.86 Å. S4 has 1 As at 2.15 Å and 4 K at 3.19 to 3.36 Å. The shortest K–As distance is 3.86 Å.", "DFT ends in this structure both from the starting structure and from a learned potential's guess.", "Formation energy: −0.960 eV per atom, from bcc K (space group Im-3m), rhombohedral Sm (space group R-3m), grey As (space group R-3m) and orthorhombic S₈ (space group Fddd).", "Holding 4f in the core can leave false steps in formation energy against La and Lu, which keep it in the valence. We haven't measured them in BEEF-vdW. A frozen 4f shell overstates the lanthanides' contraction. In our r²SCAN tests against measured cells, insulators' volumes were typically 2% too large with Pr or Nd and 1 to 2% too small with Dy to Tm, against 0.5% too large with Y, La or Lu. Sm's empty 4f level may really lie below the conduction band, and narrow the gap.", "Magnetism: no moments survive from a start with parallel spins. Sm's 4f moment is left out, since its 4f electrons are held in the core.", "Band gap (BEEF-vdW): 1.71 eV, indirect, from the zone-boundary point k = (0, 1, 0) to Γ. The least direct gap is 1.87 eV, at the zone-boundary point k = (0, 1, 0). Here k is in the reciprocal axes of the conventional cell."]}, "run_times": {"this_calculation": ["The learned potential PET-OMat, first guess at the structure, which DFT may not use (28 atoms): 13 s on 4 vCPUs (AMD EPYC).", "VASP, BEEF-vdW single point, 3 runs (28 atoms): from 97 s (6 k-points, spin-polarised, light settings) to 5.8 min (36 k-points) on 32 vCPUs (Intel Xeon), summing to 9.4 min.", "The learned potential PET-OMat, finite-difference Hessian to precondition DFT's relaxation, 2 runs (28 atoms): 13 to 15 s each on 4 vCPUs (AMD EPYC).", "VASP, BEEF-vdW relaxation, 2 runs (28 atoms): 4.5 min (4 k-points, 4 steps) and 7.1 min (6 k-points, 3 steps) on 32 vCPUs (Intel Xeon).", "VASP, BEEF-vdW single point with band energies (28 atoms, 16 k-points, bands at 55 k-points): 7.9 min on 32 vCPUs (Intel Xeon).", "Together these used 15 vCPU-hours."]}}